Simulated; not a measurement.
{"formula": "Y3Te2Se", "space_group": "C2/m", "property": "plasma frequency and Fermi velocity", "method": {"name": "r²SCAN+rVV10", "program": "The DFT code and BoltzTraP2 26.3.1", "known_error": "In our tests on 28 metals, its plasma frequencies missed the measured ones by 13% in the median and were mostly too high, most of all in the magnets Fe and FeSn, at 1.7 and 2.6 times the measured."}, "notes": ["BoltzTraP2 interpolated the bands from 1459 irreducible k-points. The sums over the Fermi surface are at 300 K, without spin–orbit coupling. The plasma frequency is Drude's, unscreened. All electrons are taken to have one mean free path λ, which isn't calculated. Correlations that make electrons heavier are left out."], "structure": {"cell": {"a": 7.339, "b": 12.755, "c": 7.389, "beta": 109.37}, "sites": [["Y", "4i", 0.2159, 0, 0.7157], ["Y", "8j", 0.2474, 0.1765, 0.2751], ["Te", "2a", 0, 0, 0], ["Te", "2d", 0, 0.5, 0.5], ["Te", "4g", 0, 0.3411, 0], ["Se", "4h", 0, 0.1691, 0.5]], "relaxed_in": "r²SCAN+rVV10", "starting_structure": "a calculated one from the Alexandria database"}, "values": {"plasma_frequency_eV": 2.76, "rms_fermi_velocity_1e5_m_per_s": 4.55, "resistivity_times_mean_free_path_1e-16_ohm_m2": 32.2, "lowest_plasma_frequency_eV": 1.93, "highest_plasma_frequency_eV": 3.26, "resistivity_times_mean_free_path_along_best_axis_1e-16_ohm_m2": 24.2, "resistivity_times_mean_free_path_along_worst_axis_1e-16_ohm_m2": 56.7}, "ground_state": {"method": "r²SCAN+rVV10", "program": "dft", "energy_above_hull_meV_per_atom": 44, "magnetic_order": "none"}, "notes_on_the_results": {"notes": ["The plasma frequency is 3.26 eV at 5° from a, 2.92 along b and 1.93 at 5° from the normal to the ab plane, with a root mean square of 2.76. On their own k-mesh, these sums have 0.38 states per eV and atom at the Fermi level.", "The resistivity times λ is 24.2 × 10⁻¹⁶ Ω m² at 9° from a, 29.1 along b and 56.7 at 9° from the normal to the ab plane, with a harmonic mean of 32.2."]}, "run_times": {"this_property": ["r²SCAN+rVV10 single point with band energies, 7 runs (12 atoms, 135 k-points): from 11 s (bands at 88 k-points) to 69 s (bands at 1,459 k-points) on 16 vCPUs (AMD EPYC), summing to 3.4 min.", "BoltzTraP2, band interpolation and Boltzmann transport, 4 runs (12 atoms, 6 bands): from 3 s (553 irreducible k-points) to 10 s (1,459 irreducible k-points) on 4 vCPUs, summing to 21 s.", "Together these used 56 vCPU-minutes."]}}